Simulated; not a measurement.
{"formula": "Sc3NiCu2", "space_group": "Cmmm", "property": "orbital make-up of the electronic states", "method": {"name": "r²SCAN, with Löwdin's projections of the states", "program": "our DFT code", "known_error": "In our tests on 61 crystals, our DFT code and VASP agreed within 0.05 eV on a centre and 1 point on a share nine times in ten, but another choice of orbitals often changes a share by 10 to 60% of itself, and typically moves a centre by 0.1 eV, or by 0.3 for an early metal's d and 0.7 for a metal's p."}, "notes": ["Our DFT code projects the states on free atoms' orbitals, made orthogonal by Löwdin's method, and our own script averages over energy, so counts and shares are approximate.", "A shell's centre is the mean energy of the middle 80% of its filled states, over all its element's atoms, and its marks are the means around their 10% and 90% points. Its count includes its share of the bonds, so a formally empty shell has one too.", "Energies are from the Fermi level, and states are counted down to −12 eV, or −17 for Sc 3d. A shell may have gaps between its marks, so its centre is a mean and needn't be a level. Weight in a distant band can pull a mark far out, and the centre too.", "Densities of states are of both spins, and are converged to about 5%, except beside narrow peaks and in dips. Those at the Fermi level are averaged over about 0.1 eV, so beside a steep edge they take in its tail.", "The rest of the states lies in shells that aren't named, such as most elements' outer s, or in no orbital, as between the atoms. Most metals' empty p shells aren't projected on, so their neighbours' counts and shares take in part of that weight.", "The d shell of Sc is wide enough to take in part of the neighbours' states, so its weight in the filled states and at the Fermi level can be too high."], "values": {"filled_shells": {"Sc 3d": {"electrons_per_atom": 2.0, "centre_eV": -1.98, "lower_mark_eV": -4.0, "upper_mark_eV": -0.3}, "Ni 3d": {"electrons_per_atom": 8.9, "centre_eV": -2.04, "lower_mark_eV": -2.8, "upper_mark_eV": -1.3}, "Cu 3d": {"electrons_per_atom": 9.7, "centre_eV": -3.39, "lower_mark_eV": -3.8, "upper_mark_eV": -2.7}}, "states_at_the_fermi_level_per_eV_per_atom": 0.6, "mean_states_per_eV_per_atom_in_ranges_from_the_fermi_level": {"−1.5 to 0 eV": 0.61, "−0.3 to 0 eV": 0.69, "0 to 0.3 eV": 0.61, "0 to 1.5 eV": 0.83}, "shares_at_the_fermi_level_percent": {"Sc 3d": 54, "Ni 3d": 10, "Cu 3d": 6, "the rest": 31}, "states_at_the_fermi_level_per_eV_per_atom_of_its_element": {"Sc 3d": 0.65, "Ni 3d": 0.36, "Cu 3d": 0.1}}, "structure": {"cell": {"a": 4.545, "b": 13.559, "c": 3.212}, "sites": [["Sc", "2a", 0, 0, 0], ["Sc", "4i", 0, 0.3376, 0], ["Ni", "2c", 0.5, 0, 0.5], ["Cu", "4j", 0, 0.1661, 0.5]], "relaxed_in": "r²SCAN", "starting_structure": "a calculated one from the Alexandria database"}, "ground_state": {"method": "r²SCAN", "program": "our DFT code", "energy_above_hull_meV_per_atom": 1, "magnetic_order": "none"}, "notes_on_the_results": {"notes": ["Within 1.5 eV of the Fermi level the density of states, per eV and atom and averaged over about 0.1 eV, is highest (1.71) at +0.95 eV. It stays above half of that from +0.58 to +1.13 eV. Within 1.5 eV of the Fermi level it is lowest (0.17) at +1.25 eV."]}, "run_times": {"this_property": ["Our DFT code, r²SCAN single point with density of states (6 atoms, 704 k-points, 4,500-point k-mesh for the density of states): 22 s on 16 vCPUs (AMD EPYC)."]}}